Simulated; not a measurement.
{"conductor": "CoSi2 (fluorite)", "boundary": "Σ9 (221)[1-10] symmetric tilt boundary", "disorientation_deg": 38.9, "guest": "C in place of Si", "series": ["The resistance that guests add to the Σ9 (221)[1-10] symmetric tilt boundary of CoSi2 (fluorite)", "The resistance that C adds to conductors' grain boundaries"], "method": "Landauer transmission at zero bias between two semi-infinite perfect crystals, from plane-wave PAW DFT in our DFT code, in r²SCAN, PBEsol and LAK (the meta-GGA of Lebeda, Aschebrock and Kümmel), all on one structure. The junction's potential comes from a slab of 166 atoms, with about 15 Å or more of each crystal, k-points that span 38 Å or more, a Gaussian smearing of 0.1 eV and no search for lower electronic states. Each crystal's potential comes from a bulk run of its own. The plane waves fade out smoothly around 510 eV in r²SCAN, 390 eV in PBEsol and 570 eV in LAK. The conductance per area, G, is averaged over the electrons' energies at 300 K, with the atoms at rest, and is summed over 429 inequivalent k-points in r²SCAN, which the program refined. With G₁ and G₂ the perfect crystals' ballistic conductances, the specific resistance is 1/G − (1/G₁ + 1/G₂)/2, a formula that takes the arriving electrons' directions to be randomised. 1 fΩ m² is 10⁻¹⁵ Ω m². Those sizes and methods are of the cell with 2.36 guests per nm². The clean boundary has the same cutoffs, in its own repeat.", "structure_found_by": "The clean boundary is flat, ordered and at 0 K. 718 trials on interatomic potentials, ranked by the learned potential PET-MAD, proposed its forms, at the crystal's own composition. r²SCAN relaxed the best in a periodic bicrystal, whose boundaries are about 12 Å apart, and this is the lowest that ended soundly, or the simplest that ties with it. It was then set between two perfect crystals at r²SCAN's lattice, which were held at the offset of that bicrystal's grains, and r²SCAN relaxed the 19 Å between them again, in a slab with about 7 Å or more of each. At 0.79 guests per nm², a learned potential proposed the guest's sites, r²SCAN relaxed 9 of them, and the lowest sound one was taken. Each denser cell starts from that site in a smaller repeat, with no new search, so it needn't be the lowest form at its coverage, and whether it would form wasn't calculated. Every cell was relaxed as a bicrystal with guests at one of its two boundaries, whose grains could part and slide, and then between perfect crystals as the clean one was. The guests are an ordered array, and not a random one. The dilute guest had no moment over 0.1 μB, so no cell has spin.", "tests": "On 15 ordered grain boundaries in 11 conductors, 25 Å of each crystal in the slab changed the resistance by at most 0.5%. Relaxing a region about 10 Å thicker around each of those boundaries changed its resistance by at most 2%. As a second code, SIESTA with TBtrans repeated 200 of our smaller ordered boundaries in PBEsol, on the same structures and by the same formula. Of those, 95 had a guest, and 183 were drawn at random. It gave no result on 2 more. Our DFT code's whole resistance differed from SIESTA's by a median 1.3%, and by at most 20%. In seven null tests, in which the guest was the host's own atom in a shaken supercell, the resistance came within 1.5% of the clean boundary's, and our margin for a real change is twice that. Without the refined run, what the guests add in the main method moved by a median 0.2% of the clean boundary's resistance, and by at most 3%, in 51 cells of 19 cases. A null test at copper's coherent twin was then 3.6% off, so without that run the margin is 7% at a boundary that reflects under a tenth.", "lab_check": "We found no usable measurement of what a known amount of an impurity adds to a boundary's resistance. On elemental metals' clean boundaries this method missed its lab check, as in earlier studies, since real polycrystals resisted up to several times as much.", "the_dilute_site": {"about": "In r²SCAN, PBEsol and RPBE, on r²SCAN's structures, scaled to each method's lattice, at a fixed length and at 0 K. A negative energy favours the boundary over the guest's lowest such site in the bulk. In 20 tests, twice the area moved such an energy by about 0.04 eV on average (3 to 6% of the mean size), and by 0.2 eV at most. The lab check above isn't of these energies.", "sort": "in place of Si", "distance_from_the_boundary's_plane_A": 0.38, "segregation_energy_eV": {"r²SCAN": -1.24, "PBEsol": -1.2, "RPBE": -1.1}}, "by_coverage": [{"guests_per_nm2": 0.79, "guests'_spacing_along_their_rows_and_between_those_A": [11.3, 11.2], "doubts": ["Some of these results are doubtful; see the notes after them."], "results": {"r²SCAN": {"specific_resistance_fOhm_m2": 2.38, "conductance_per_fOhm_m2": 0.2773, "perfect_crystal's_ballistic_conductance_per_fOhm_m2": 0.813, "percent_of_channels_reflected": 65.9, "program's_estimate_of_the_k_sum's_error_in_the_conductance_percent": 0.7}, "PBEsol": {"specific_resistance_fOhm_m2": 2.23, "conductance_per_fOhm_m2": 0.2897, "perfect_crystal's_ballistic_conductance_per_fOhm_m2": 0.82, "percent_of_channels_reflected": 64.7, "program's_estimate_of_the_k_sum's_error_in_the_conductance_percent": 0.7}, "LAK": {"specific_resistance_fOhm_m2": 2.48, "conductance_per_fOhm_m2": 0.269, "perfect_crystal's_ballistic_conductance_per_fOhm_m2": 0.806, "percent_of_channels_reflected": 66.6, "program's_estimate_of_the_k_sum's_error_in_the_conductance_percent": 0.8}}, "clean_boundary's_specific_resistance_fOhm_m2": {"r²SCAN": 1.98, "PBEsol": 1.9, "LAK": 2.05}, "added_resistance_fOhm_m2": {"r²SCAN": 0.39, "PBEsol": 0.34, "LAK": 0.42}, "added_as_percent_of_the_clean": {"r²SCAN": 20, "PBEsol": 18, "LAK": 21}, "agreement": "All 3 methods with a value have it raise the resistance, by 18% to 21%.", "in_r²SCAN": {"guest's_neighbours_within_1.25_times_its_shortest_bonds_A": {"Co": [1.85, 1.89, 1.91], "Si": [2.05, 2.14]}, "widening_over_the_clean_boundary_A": -0.06, "grains'_slide_from_the_start_A": 0.06, "largest_change_in_a_distance_under_3.5_A_from_the_start_A": 0.05, "guest's_Bader_charge_e": -1.33}, "notes_on_the_results": {"doubts": ["In r²SCAN and PBEsol and LAK this cell or the clean one lacks the second, refined self-consistent run, so their difference is less sure."]}}, {"guests_per_nm2": 2.36, "guests'_spacing_along_their_rows_and_between_those_A": [3.8, 11.3], "doubts": ["Some of these results are doubtful; see the notes after them."], "results": {"r²SCAN": {"specific_resistance_fOhm_m2": 2.54, "conductance_per_fOhm_m2": 0.2654, "perfect_crystal's_ballistic_conductance_per_fOhm_m2": 0.812, "percent_of_channels_reflected": 67.3, "program's_estimate_of_the_k_sum's_error_in_the_conductance_percent": 0.7}, "PBEsol": {"specific_resistance_fOhm_m2": 2.43, "conductance_per_fOhm_m2": 0.2743, "perfect_crystal's_ballistic_conductance_per_fOhm_m2": 0.82, "percent_of_channels_reflected": 66.5, "program's_estimate_of_the_k_sum's_error_in_the_conductance_percent": 0.7}, "LAK": {"specific_resistance_fOhm_m2": 2.61, "conductance_per_fOhm_m2": 0.26, "perfect_crystal's_ballistic_conductance_per_fOhm_m2": 0.806, "percent_of_channels_reflected": 67.8, "program's_estimate_of_the_k_sum's_error_in_the_conductance_percent": 0.7}}, "clean_boundary's_specific_resistance_fOhm_m2": {"r²SCAN": 1.98, "PBEsol": 1.9, "LAK": 2.05}, "added_resistance_fOhm_m2": {"r²SCAN": 0.56, "PBEsol": 0.53, "LAK": 0.55}, "added_as_percent_of_the_clean": {"r²SCAN": 28, "PBEsol": 28, "LAK": 27}, "agreement": "All 3 methods with a value have it raise the resistance, by 27% to 28%.", "in_r²SCAN": {"guest's_neighbours_within_1.25_times_its_shortest_bonds_A": {"Co": [1.96, 1.96, 2.0], "Si": [2.01, 2.17, 2.22]}, "widening_over_the_clean_boundary_A": -0.16, "grains'_slide_from_the_start_A": 0.13, "largest_change_in_a_distance_under_3.5_A_from_the_start_A": 0.35, "guest's_Bader_charge_e": -1.54}, "notes_on_the_results": {"doubts": ["In r²SCAN and PBEsol and LAK this cell or the clean one lacks the second, refined self-consistent run, so their difference is less sure."]}}], "the_boundary": {"about": "In r²SCAN, for the clean boundary in the periodic bicrystal. A bond joins unlike atoms within 2.88 Å. An atom is disturbed if its neighbours lie, as a root mean square, over a tenth of the shortest bond from their places in either grain.", "lattice_constants_A": [5.316, 5.316, 5.316], "energy_J_m2": 0.974, "excess_volume_A3_per_A2": 0.09, "repeat's_area_A2": 42.4, "the_boundary's_plane_is": "a glide plane", "disturbed_atoms_per_nm2": 51.9, "net_bonds_missing_per_nm2": 9.4, "shortest_distances_A": {"bicrystal": {"Co–Co": 2.78, "Co–Si": 2.17, "Si–Si": 2.36}, "bulk": {"Co–Co": 3.76, "Co–Si": 2.3, "Si–Si": 2.66}}}, "structure_at_2.36_guests_per_nm2": {"guest's_place_among_the_atoms_between_counted_from_0": 31, "repeat_in_the_plane_A": [[3.7587, 0.0, 0.0], [0.0, 11.276, 0.0]], "lower_crystal": {"fills_the_heights_below_A": 2.928, "vectors_A": [[-3.7587, 0.0, 0.0], [0.0, -11.276, 0.0], [1.8793, 3.1322, 0.8859]], "atoms_A": [["Co", 0.978, 1.895, -0.395], ["Si", 0.978, 1.269, 1.82], ["Si", 0.978, 0.016, 6.25]]}, "atoms_between_A": [["Co", 0.979, 3.152, 3.147], ["Si", 2.858, 1.9, 3.587], ["Si", 0.973, 7.528, 3.599], ["Co", 2.849, 6.272, 4.047], ["Si", 0.97, 5.018, 4.507], ["Si", 2.859, 10.681, 4.48], ["Co", 0.98, 9.426, 4.901], ["Si", 2.861, 8.163, 5.351], ["Si", 0.983, 2.532, 5.362], ["Co", 2.868, 1.293, 5.806], ["Si", 0.987, 0.029, 6.236], ["Si", 2.838, 5.647, 6.266], ["Co", 0.949, 4.372, 6.746], ["Si", 0.991, 8.795, 7.083], ["Si", 2.823, 3.119, 7.21], ["Co", 2.865, 7.567, 7.582], ["Si", 2.874, 0.649, 7.991], ["Si", 0.981, 6.293, 7.996], ["Co", 1.021, 10.663, 8.447], ["Si", 2.909, 9.434, 8.868], ["Si", 0.908, 3.736, 8.949], ["Co", 2.734, 2.418, 9.52], ["Si", 2.867, 6.996, 9.758], ["Si", 0.829, 1.193, 9.87], ["Co", 0.971, 5.748, 10.207], ["Si", 2.835, 4.463, 10.431], ["Si", 1.116, 9.975, 10.524], ["Co", 2.98, 9.07, 11.374], ["Si", 1.038, 7.66, 11.432], ["Si", 2.601, 1.644, 11.698], ["Co", 0.405, 0.04, 12.091], ["C", 2.286, 10.776, 12.162], ["Si", 2.816, 4.894, 12.686], ["Co", 0.947, 6.109, 12.965], ["Si", 2.848, 7.442, 13.221], ["Si", 0.842, 1.786, 13.487], ["Co", 2.726, 2.908, 13.731], ["Si", 2.909, 9.951, 13.884], ["Si", 0.879, 4.209, 14.23], ["Co", 0.987, 11.079, 14.563], ["Si", 0.926, 6.824, 15.075], ["Si", 2.827, 1.063, 15.143], ["Co", 2.802, 8.129, 15.393], ["Si", 0.93, 9.303, 15.974], ["Si", 2.788, 3.645, 15.965], ["Co", 0.91, 4.929, 16.388], ["Si", 0.947, 0.494, 16.808], ["Si", 2.795, 6.207, 16.797], ["Co", 2.826, 1.763, 17.281], ["Si", 2.808, 8.685, 17.672], ["Si", 0.939, 3.033, 17.723], ["Co", 0.928, 9.924, 18.17], ["Si", 2.809, 11.171, 18.622], ["Si", 0.926, 5.546, 18.6], ["Co", 2.805, 6.813, 19.016], ["Si", 0.925, 8.049, 19.486], ["Si", 2.809, 2.411, 19.489], ["Co", 0.93, 3.673, 19.933], ["Si", 2.809, 4.93, 20.359], ["Si", 0.928, 10.557, 20.382], ["Co", 2.807, 0.534, 20.825], ["Si", 0.929, 1.787, 21.253], ["Si", 2.807, 7.418, 21.251], ["Co", 0.927, 8.669, 21.702]], "upper_crystal": {"fills_the_heights_above_A": 21.923, "vectors_A": [[3.7587, 0.0, 0.0], [0.0, 11.276, 0.0], [-1.8793, -3.1322, 0.8859]], "atoms_A": [["Co", 2.807, 9.298, 11.956], ["Si", 2.807, 9.925, 14.171], ["Si", 2.807, 11.178, 18.601]]}}, "run_times": ["r²SCAN relaxation between two leads, in our DFT code (112 atoms): 14 s on one H200.", "r²SCAN relaxation of a bicrystal and its third vector, in our DFT code, 4 runs (84 to 252 atoms): 21 to 511 s each on 32 vCPUs (AMD EPYC, AMD EPYC 9755, Intel Xeon).", "r²SCAN relaxation between two leads, in our DFT code, 2 runs (112 to 336 atoms): 160 to 1,358 s each on 32 vCPUs (AMD EPYC 9755).", "r²SCAN transmission in our DFT code, 2 runs (166 to 498 atoms): 104 to 697 s each on one H100.", "PBEsol transmission in our DFT code, 2 runs (166 to 498 atoms): 91 to 861 s each on one H100.", "LAK transmission in our DFT code, 2 runs (166 to 498 atoms): 116 to 2,495 s each on one H100.", "r²SCAN transmission in our DFT code (166 atoms): 601 s on 32 vCPUs (AMD EPYC).", "PBEsol transmission in our DFT code (166 atoms): 868 s on 32 vCPUs (AMD EPYC 9755).", "LAK transmission in our DFT code (166 atoms): 1,229 s on 32 vCPUs (AMD EPYC 9755)."]}